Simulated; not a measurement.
{"formula": "Fe6CoPt12", "space_group": "R-3", "property": "plasma frequency and Fermi velocity", "method": {"name": "r²SCAN", "program": "The DFT code and BoltzTraP2 26.3.1", "known_error": "In our tests on 28 metals, its plasma frequencies missed the measured ones by 13% in the median and were mostly too high, most of all in the magnets Fe and FeSn, at 1.7 and 2.6 times the measured."}, "notes": ["BoltzTraP2 interpolated the bands from 2754 irreducible k-points. The sums over the Fermi surface are at 300 K, without spin–orbit coupling. The plasma frequency is Drude's, unscreened. All electrons are taken to have one mean free path λ, which isn't calculated. Correlations that make electrons heavier are left out.", "These are the figures of the magnetic order that is given, and can change much with that order.", "The remaining notes are on the crystal's structure and ground state.", "r²SCAN puts the magnetic metals Cr, Fe and Co too low in energy beside many of their compounds, so one that has been made can seem unstable, most of all where that element is among its competing phases.", "r²SCAN can give a metal moments that are too large, or that the real one lacks, and can choose the wrong order."], "structure": {"cell": {"a": 11.873, "c": 6.708}, "sites": [["Fe", "18f", 0.03, 0.2772, 0.3368], ["Co", "3a", 0, 0, 0], ["Pt", "18f", 0.0085, 0.1396, 0.6645], ["Pt", "18f", 0.0663, 0.5603, 0.6708]], "relaxed_in": "r²SCAN", "starting_structure": "a calculated one from the Alexandria database"}, "values": {"plasma_frequency_eV": 3.93, "rms_fermi_velocity_1e5_m_per_s": 3.47, "resistivity_times_mean_free_path_1e-16_ohm_m2": 15.4, "lowest_plasma_frequency_eV": 3.84, "highest_plasma_frequency_eV": 3.97, "resistivity_times_mean_free_path_along_best_axis_1e-16_ohm_m2": 15.4, "resistivity_times_mean_free_path_along_worst_axis_1e-16_ohm_m2": 15.5, "spin_polarisation_of_current_percent": 72}, "ground_state": {"method": "r²SCAN", "program": "dft", "energy_above_hull_meV_per_atom": 51, "magnetic_order": "ferromagnetic"}, "notes_on_the_results": {"notes": ["The plasma frequency is 3.97 eV in the ab plane and 3.84 along c, with a root mean square of 3.93.", "The resistivity times λ is 15.5 × 10⁻¹⁶ Ω m² in the ab plane and 15.4 along c, with a harmonic mean of 15.4.", "The mean plasma frequency is 3.65 eV for the majority spin and 1.46 eV for the minority spin, which add in squares. In these sums the two spins have 0.16 and 0.54 states per eV and atom, with root-mean-square velocities of 6.72 and 1.47 × 10⁵ m/s. With one relaxation time, the current's spin polarisation is 72%, in favour of the majority spin."]}, "run_times": {"this_property": ["r²SCAN single point with band energies, 31 runs (19 atoms, 392 k-points, spin-polarised): from 69 s (bands at 50 k-points) to 5.3 min (bands at 195 k-points) on 16 vCPUs (Intel Xeon), summing to 86 min.", "BoltzTraP2, band interpolation and Boltzmann transport, 5 runs (19 atoms, 20 bands): from 20 s (354 irreducible k-points) to 58 s (2,754 irreducible k-points) on 4 vCPUs (Intel Xeon), summing to 2.5 min.", "Together these used 23 vCPU-hours."]}}